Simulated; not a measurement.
{"formula": "Tl3Er2SbS6", "space_group": "C2/m", "property": "electric field gradients and quadrupole couplings", "method": {"name": "r²SCAN+rVV10", "program": "our DFT code", "known_error": "In our tests on 74 crystals, 83 quadrupole couplings of various elements lay typically 10% from the measured ones, and within 25% four times in five, though small ones can be far off."}, "notes": ["The gradients are for atoms at rest. Vzz is the tensor's principal value of largest size. A coupling is the size of eQVzz/h, for the isotope's tabulated quadrupole moment Q (Stone, IAEA, INDC(NDS)-0833, 2021). A site's number counts its element's sites in the structure's order.", "Spin–orbit coupling is left out, which can move the gradients at and beside Tl and Sb. In our tests it moved some heavy elements' by next to nothing, and Bi's in Bi₂Se₃ by over half.", "We haven't compared a gradient at Tl1 and Tl2 with measurement, so the known error doesn't cover it.", "Any hyperfine field from the 4f moments of Er is left out.", "The remaining notes are on the crystal's structure and ground state.", "Er is calculated as trivalent, with its 4f electrons held in the core, so their moment and levels are left out. Its PAW file is pslibrary's, regenerated with an added f projector that was set by agreement with VASP.", "Without spin–orbit coupling, a narrow gap in r²SCAN+rVV10 of a compound of Sb, Te, Hg or Tl can be too wide as well as too narrow.", "With spin–orbit coupling a gap in r²SCAN+rVV10 is usually too narrow, so it needn't be nearer the real one than the gap without.", "The ground state's values with spin–orbit coupling are our DFT code's without it, plus the changes that VASP finds in r²SCAN, since our DFT code can't add it with our PAW files that hold 4f electrons in the core."], "caution": "The crystal's structure or ground state is in some doubt; see the notes after the results.", "values": {"sites": {"Tl1": {"Vzz_1e21_V_per_m2": -7.88, "asymmetry": 0.35}, "Tl2": {"Vzz_1e21_V_per_m2": -7.79, "asymmetry": 0.18}, "Er": {"Vzz_1e21_V_per_m2": null}, "Sb": {"Vzz_1e21_V_per_m2": -2.64, "asymmetry": 0.0, "Vzz_axis": "at 57° to its shortest bond (to S)", "isotope": "121Sb", "quadrupole_coupling_size_MHz": 34.7, "highest_NQR_line_MHz": 10.4}, "S1": {"Vzz_1e21_V_per_m2": 6.78, "asymmetry": 0.18, "isotope": "33S", "quadrupole_coupling_size_MHz": 11.4, "highest_NQR_line_MHz": 5.72}, "S2": {"Vzz_1e21_V_per_m2": 6.79, "asymmetry": 0.17, "isotope": "33S", "quadrupole_coupling_size_MHz": 11.4, "highest_NQR_line_MHz": 5.72}}}, "structure": {"cell": {"a": 6.874, "b": 11.912, "c": 7.76, "beta": 107.18}, "sites": [["Tl", "2a", 0, 0, 0], ["Tl", "4g", 0, 0.3331, 0], ["Er", "4h", 0, 0.1666, 0.5], ["Sb", "2d", 0, 0.5, 0.5], ["S", "4i", 0.2297, 0, 0.6997], ["S", "8j", 0.2349, 0.3315, 0.6991]], "relaxed_in": "r²SCAN+rVV10", "starting_structure": "a calculated one from the Alexandria database"}, "ground_state": {"method": "r²SCAN+rVV10", "program": "our DFT code", "energy_above_hull_meV_per_atom": 11, "magnetic_order_without_4f_moments": "none"}, "notes_on_the_results": {"notes": ["In 10²¹ V/m², Vzz comes out as +4.13 (asymmetry 0.04) at Er. That isn't given as a value, since the 4f electrons are frozen as a round shell, which leaves out their own gradient.", "By Löwdin's projections, Sb's p orbital along the axis of Vzz holds 0.75 electrons, and the two across it 0.73 each on average. These counts move charge from anions to cations, so they compare only between sites with like neighbours, and to about 0.03 electron. In our tests an imbalance of under 0.2 electron followed the gradient poorly.", "The remaining notes are on the crystal's structure and ground state.", "The ground state's band edges weren't searched for again with spin–orbit coupling, so its gap with that may be too wide."]}, "run_times": {"this_property": ["Our DFT code, r²SCAN+rVV10 single point with electric field gradients (12 atoms, 160 k-points): 28 s on 16 vCPUs (Intel Xeon).", "Our DFT code, r²SCAN+rVV10 single point (12 atoms, 160 k-points): 71 s on 16 vCPUs (Intel Xeon).", "Together these used 26 vCPU-minutes."]}}